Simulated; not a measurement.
{"compound": "Pt(C11H5F6N2)(hfac)", "formula": "C16H6F12N2O2Pt", "g_per_mol": 681.3, "ligands_with_charges_guessed_from_their_bond_lengths": {"C11H5F6N2": "FC(F)(F)c1cc(C(F)(F)F)c(-c2ccccn2)[n-]1, bound by 2 N in the start", "hfac": "FC(F)(F)C(=O)C=C([O-])C(F)(F)F, bound by 2 O in the start"}, "crystal": "This packing is hypothetical. The start is the measured structure of Pd(C11H5F6N2)(hfac) (at 298 K, Pucci et al., 2009, doi:10.1039/b818603k; COD 7104239), with its Pd replaced by Pt. A real crystal of the compound, if there is one, may pack or join in another way, which would probably make it less volatile. As it's used here, it's in P-1 and is made of molecules, with 8 C16H6F12N2O2Pt in a primitive cell.", "method": "Plane-wave PAW DFT in VASP 6.6.1, at 520 eV, without spin–orbit coupling. rev-vdW-DF2 relaxed the crystal, with its cell and in its starting symmetry unless a mode at Γ proved clearly unstable, and the free molecule. r²SCAN-D4, r²SCAN+rVV10 and, in all but the dearest crystals, PBE0-D4 are single points on those structures. The compound is taken to stay this crystal and to evaporate whole: melting, other crystal forms, the loss of a ligand and decomposition weren't calculated, so a value doesn't show that it can be sublimed. Each molecule is in a cube that keeps it over 9 Å from its images, with a dipole correction. The crystal's k-mesh is 2×1×1 for its energies, in a primitive cell of 13.3×15.8×19.3 Å, and repeats over at least 10.5 Å for its relaxation. PBE0's exact exchange is cut off at 7 Å in both phases. No larger or smaller molecule was tried in the vapour. Its vibrations weren't calculated, so it has no vapour pressure, and the crystal's stability is untested.", "known_errors": ["In a check against measurements, rev-vdW-DF2 met our marks for enthalpies and temperatures, but missed our mark for changes between like compounds. They're mostly halides, carbonyls, cyclopentadienyls and β-diketonates, with no amide or alkoxide. Some vibrations, single points and gases' shapes were redone after its first scores.", "On 69 measured crystals the enthalpy's mean error was 13% in rev-vdW-DF2, 13% in r²SCAN-D4, 19% in r²SCAN+rVV10 and 11% in PBE0-D4, with biases of +8%, +3%, +17% and +3%. Part of that is the measurements', as two of one compound differ by 13% on average, in the 39 that have several. In rev-vdW-DF2 the change between 92 like pairs was off by 14 kJ/mol (81% of its mean size), with the right sign in 40 of the 53 changes of 10 kJ/mol or more.", "On 29, the kelvins at which a measured pressure is reached were off by 8%, 12%, 8% and 12%, in that order of methods, and the pressures by a mean 1.0, 1.6, 1.0 and 1.7 powers of ten. For the 16 metal-organics, hypothetical packings included, log10 of the calculated pressure over the measured one averaged +1.2, +1.9, +0.1 and +2.4, and 9 M(acac)3's entropies of sublimation were 12 to 20% too high, which r²SCAN+rVV10's high enthalpies offset.", "Hypothetical packings were off by 24% in 25 enthalpies and 15% in 6 temperatures, in rev-vdW-DF2. The worst temperature, ZrBr4's, was off by -44%.", "A second DFT program, our DFT code, repeated 44 early crystals' static energies on the same structures. It differed by a mean 1.5% in r²SCAN+rVV10, but was always lower in rev-vdW-DF2: by 4 to 7% for compounds with carbon, and by up to 18% for halides.", "In small crystals, 680 eV (six tested) or finer grids (five) moved the static energies by 0.6% at most. Another 3 Å on the least vacuum and the mesh's least repeat (eleven) moved them by up to 0.3%, or 2% in SbI3. A larger cell for the vibrations moved six crystals' entropies by up to 1.6%, and their lowest optical modes by up to 7%, but in 39 whose first cell had forces of over 0.04 eV/Å it moved the entropy by up to 6%, and in 17 of those a low mode by 10 to 58%. ", "For a random 30 early molecules of over 35 atoms, a longer search of the gas's shapes, from another seed, gained at most 0.6 kJ/mol (0.3% of the static energy). "], "spin": {"net_unpaired_electrons": "0", "about": "The lowest that was found in r²SCAN, for the molecule in its starting shape. It's held in both phases, with the crystal's molecules parallel.", "others_in_kJ_per_mol_above_it": {"2": 240}}, "sublimation": [{"change": "Pt(C11H5F6N2)(hfac), crystal → Pt(C11H5F6N2)(hfac), gas", "static_energy_kJ_per_mol": {"rev-vdW-DF2": 141.0, "r²SCAN-D4": 142.0, "r²SCAN+rVV10": 166.0, "PBE0-D4": 133.8, "range": "32.2 kJ/mol, 22% of their mean size"}, "enthalpy_at_298_K_kJ_per_mol_guessed_as_2RT_less": {"rev-vdW-DF2": 136.0, "r²SCAN-D4": 137.0, "r²SCAN+rVV10": 161.0, "PBE0-D4": 128.9, "range": "32.1 kJ/mol, 23% of their mean size"}}], "parts_of_the_first_static_energy_kJ_per_mol": {"parting_the_rigid_molecules_in_rev-vdW-DF2": 146.6, "their_relaxing_in_the_gas_in_rev-vdW-DF2": -5.6, "the_D4_term_of_r²SCAN-D4": 86.7, "the_D4_term_of_PBE0-D4": 149.5}, "in_rev-vdW-DF2": {"mean_bonds_Å": {"relaxed_crystal": {"Pt–O": 2.005, "Pt–N": 1.996}, "gas": {"Pt–O": 2.003, "Pt–N": 1.994}}, "crystal": {"density_g_per_cm3": 2.457, "short_contacts_between_molecules_Å": {"F···H": 2.29, "F···F": 2.58, "F···C": 2.91, "Pt···Pt": 3.35}, "space_group": "P-1", "hall_symbol": "-P 1", "cell_Å_and_degrees": [13.252, 15.823, 19.284, 85.606, 85.619, 66.165], "fractional_sites": "Pt 0.5945 0.3732 0.0104; Pt 0.0553 0.8877 0.0257; Pt 0.6041 0.8690 0.4902; Pt 0.9689 0.6174 0.4869; F 0.2908 0.3177 0.1322; F 0.1777 0.4180 0.0592; F 0.2578 0.4646 0.1349; F 0.4795 0.3442 0.7970; F 0.4913 0.2126 0.8486; F 0.3289 0.3278 0.8380; F 0.9227 0.5107 0.0843; F 0.9202 0.4672 0.1953; F 0.0008 0.3634 0.1172; F 0.5201 0.3598 0.1999; F 0.4392 0.5083 0.1713; F 0.5414 0.4613 0.2621; F 0.8354 0.9287 0.2722; F 0.9361 0.0088 0.2457; F 0.0165 0.8586 0.2656; F 0.8019 0.7410 0.0552; F 0.6636 0.8727 0.0790; F 0.7436 0.8522 0.9739; F 0.4034 0.9455 0.8566; F 0.4995 0.8028 0.8925; F 0.5209 0.9169 0.9387; F 0.3045 0.9573 0.1767; F 0.2146 0.8668 0.1840; F 0.1284 0.0155 0.1562; F 0.6441 0.8293 0.2463; F 0.6216 0.9707 0.2653; F 0.4841 0.9451 0.2288; F 0.2826 0.8073 0.4648; F 0.2264 0.9453 0.5051; F 0.2128 0.9301 0.3943; F 0.8926 0.7537 0.7288; F 0.8347 0.9047 0.7232; F 0.7637 0.8359 0.8041; F 0.4402 0.7771 0.6121; F 0.4029 0.8340 0.7157; F 0.3627 0.9275 0.6225; F 0.1380 0.7230 0.6411; F 0.2208 0.5725 0.6597; F 0.3073 0.6487 0.5989; F 0.3431 0.5893 0.3564; F 0.2146 0.7286 0.3367; F 0.2018 0.6081 0.2953; F 0.5027 0.6849 0.4687; F 0.5195 0.6395 0.3621; F 0.5782 0.5372 0.4498; F 0.9364 0.7212 0.3060; F 0.8586 0.6655 0.2357; F 0.0049 0.5719 0.2902; O 0.4516 0.3925 0.0644; O 0.5461 0.3365 0.9261; O 0.0124 0.9189 0.1252; O 0.9178 0.8676 0.0140; O 0.6147 0.8834 0.3867; O 0.4474 0.8799 0.4897; O 0.0689 0.6187 0.5599; O 0.0769 0.6217 0.4089; N 0.7394 0.3566 0.9615; N 0.6631 0.4076 0.0862; N 0.1122 0.8502 0.9291; N 0.1996 0.8989 0.0263; N 0.7584 0.8594 0.4955; N 0.6162 0.8540 0.5933; N 0.8550 0.6132 0.5595; N 0.8516 0.6240 0.4248; C 0.9409 0.3430 0.9000; C 0.8692 0.3196 0.8640; C 0.9119 0.3710 0.9679; C 0.3629 0.3597 0.9714; C 0.7213 0.4534 0.1780; C 0.7689 0.3272 0.8963; C 0.8098 0.3778 0.9987; C 0.7663 0.4067 0.0678; C 0.3711 0.3827 0.0387; C 0.4494 0.3381 0.9210; C 0.8040 0.4352 0.1245; C 0.6361 0.4355 0.1531; C 0.2734 0.3962 0.0916; C 0.4364 0.3061 0.8504; C 0.9099 0.4439 0.1304; C 0.5348 0.4413 0.1952; C 0.2097 0.7913 0.7997; C 0.1072 0.7896 0.8204; C 0.2627 0.8229 0.8445; C 0.8466 0.8897 0.1334; C 0.3549 0.9219 0.0382; C 0.0609 0.8195 0.8857; C 0.2132 0.8524 0.9098; C 0.2591 0.8827 0.9634; C 0.9284 0.9120 0.1585; C 0.8474 0.8695 0.0640; C 0.3559 0.8976 0.9695; C 0.2581 0.9216 0.0717; C 0.9279 0.9278 0.2361; C 0.7617 0.8355 0.0424; C 0.4434 0.8912 0.9156; C 0.2256 0.9403 0.1462; C 0.9683 0.8507 0.5117; C 0.9299 0.8570 0.4452; C 0.9012 0.8473 0.5699; C 0.4293 0.9038 0.3652; C 0.6084 0.8414 0.7111; C 0.8244 0.8612 0.4390; C 0.7950 0.8520 0.5614; C 0.7149 0.8497 0.6156; C 0.5352 0.8988 0.3469; C 0.3944 0.8928 0.4343; C 0.7114 0.8422 0.6890; C 0.5520 0.8487 0.6511; C 0.5700 0.9117 0.2708; C 0.2780 0.8944 0.4495; C 0.7982 0.8348 0.7359; C 0.4406 0.8474 0.6494; C 0.6892 0.6064 0.6534; C 0.7855 0.6078 0.6769; C 0.6772 0.6078 0.5822; C 0.2120 0.6327 0.4810; C 0.7283 0.6380 0.3451; C 0.8671 0.6107 0.6285; C 0.7607 0.6123 0.5349; C 0.7595 0.6186 0.4601; C 0.1596 0.6292 0.5458; C 0.1679 0.6282 0.4184; C 0.6819 0.6266 0.4112; C 0.8322 0.6364 0.3551; C 0.2086 0.6427 0.6114; C 0.2327 0.6377 0.3507; C 0.5725 0.6223 0.4226; C 0.9080 0.6481 0.2981; H 0.0192 0.3398 0.8753; H 0.8893 0.2965 0.8109; H 0.9671 0.3892 0.9968; H 0.2858 0.3575 0.9581; H 0.7231 0.4760 0.2293; H 0.7092 0.3109 0.8705; H 0.2486 0.7681 0.7487; H 0.0628 0.7655 0.7869; H 0.3433 0.8232 0.8297; H 0.7801 0.8873 0.1692; H 0.4169 0.9383 0.0610; H 0.9813 0.8196 0.9049; H 0.0507 0.8482 0.5182; H 0.9805 0.8588 0.3982; H 0.9302 0.8417 0.6220; H 0.3719 0.9169 0.3242; H 0.5781 0.8355 0.7645; H 0.7896 0.8668 0.3887; H 0.6237 0.6039 0.6903; H 0.7985 0.6061 0.7323; H 0.6024 0.6070 0.5631; H 0.2907 0.6395 0.4788; H 0.6912 0.6464 0.2954; H 0.9444 0.6111 0.6438"}, "gas": {"Pt(C11H5F6N2)(hfac)": {"search": "The learned potential OrbMol-v2 relaxed 16 shaken starts, with any groups turned, and no other isomer tried. DFT relaxed the shape that it has in the crystal's start, and the potential's lowest. They ended within 0.3 kJ/mol.", "ligand_atoms_at_bonding_distance": "Pt has 2 N and 2 O", "dipole_D": 6.24, "structure_Å": "Pt -0.132 0.026 -0.461; F -3.074 2.453 2.265; F -3.260 4.126 0.855; F -1.387 3.827 1.960; F -1.290 2.172 -4.429; F -3.049 0.916 -4.040; F -3.131 3.075 -3.641; F 4.457 -3.249 1.071; F 3.788 -3.667 3.124; F 2.836 -4.683 1.422; F -1.056 0.195 3.195; F 0.593 1.616 2.879; F 0.681 0.182 4.536; O -1.061 1.385 0.676; O -1.014 0.709 -2.128; N 0.852 -1.367 -1.495; N 0.872 -0.828 1.035; C 2.292 -3.353 -2.776; C 1.443 -2.513 -3.504; C 2.413 -3.186 -1.406; C -2.271 2.485 -1.097; C 1.920 -1.621 2.874; C 0.737 -1.531 -2.830; C 1.683 -2.177 -0.759; C 1.692 -1.868 0.641; C -1.863 2.272 0.223; C -1.828 1.701 -2.159; C 2.357 -2.374 1.776; C 1.010 -0.680 2.388; C -2.404 3.182 1.337; C -2.334 1.978 -3.578; C 3.343 -3.474 1.852; C 0.304 0.326 3.228; H 2.860 -4.137 -3.280; H 1.322 -2.613 -4.582; H 3.068 -3.830 -0.824; H -2.964 3.295 -1.302; H 2.226 -1.738 3.907; H 0.060 -0.845 -3.336"}}}, "run_times": ["r²SCAN single point on a molecule, to choose its spin, in VASP, 2 runs (39 atoms): 124 to 162 s each on 16 vCPUs (AMD EPYC, Intel Xeon).", "rev-vdW-DF2 relaxation of a crystal and its cell in VASP, 2 runs (312 atoms): 5,962 to 11,003 s each on 32 vCPUs (Intel Xeon).", "single points on a crystal, up to r²SCAN+rVV10, in VASP (312 atoms): 7,995 s on 32 vCPUs (AMD EPYC).", "single points in VASP, with no result as it passed its time limit: 54,004 s on 32 vCPUs (Intel Xeon).", "single points on a crystal, up to PBE0, in VASP (312 atoms): 38,193 s on 60 vCPUs (Intel Xeon).", "rev-vdW-DF2 single point on a molecule in its crystal's shape, in VASP, 4 runs (39 atoms): 483 to 604 s each on 16 vCPUs (AMD EPYC, Intel Xeon).", "a search of a molecule's shapes, with the learned potential OrbMol-v2 (39 atoms): 75 s on 8 vCPUs (AMD EPYC).", "rev-vdW-DF2 relaxation of a molecule in VASP, 2 runs (39 atoms): 2,629 to 2,899 s each on 16 vCPUs (AMD EPYC).", "single points on a molecule, up to r²SCAN+rVV10, in VASP (39 atoms): 797 s on 16 vCPUs (AMD EPYC).", "single points on a molecule, up to PBE0, in VASP (39 atoms): 669 s on 16 vCPUs (Intel Xeon)."]}